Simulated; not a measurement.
{"formula": "AgF", "space_group": "Pmmn", "property": "electric field gradients and quadrupole couplings", "method": {"name": "r²SCAN", "program": "dft", "known_error": "In our tests on 74 crystals, 83 quadrupole couplings of various elements lay typically 10% from the measured ones, and within 25% four times in five, though small ones can be far off."}, "notes": ["The gradients are for atoms at rest. Vzz is the tensor's principal value of largest size. A site's number counts its element's sites in the structure's order.", "The remaining notes are on the crystal's structure and ground state.", "r²SCAN puts Cu's and Ag's filled d levels too high, so such a compound's gap is typically 1 to 2 eV too narrow, and can close."], "caution": "Some of these results are doubtful; see the notes after them.", "values": {"sites": {"Ag1": {"Vzz_1e21_V_per_m2": 4.02, "asymmetry": 0.94, "Vzz_axis": "along b"}, "Ag2": {"Vzz_1e21_V_per_m2": -3.88, "asymmetry": 0.23, "Vzz_axis": "at 44° to its shortest bond (to F)"}, "F1": {"Vzz_1e21_V_per_m2": 3.63, "asymmetry": 0.28}, "F2": {"Vzz_1e21_V_per_m2": 3.17, "asymmetry": 0.24}}}, "structure": {"origin_choice": 2, "cell": {"a": 3.189, "b": 14.576, "c": 3.692}, "sites": [["Ag", "2a", 0.25, 0.25, 0.0314], ["Ag", "4e", 0.25, 0.589, 0.2608], ["F", "2b", 0.25, 0.75, 0.4839], ["F", "4e", 0.25, 0.0799, 0.2394]], "relaxed_in": "r²SCAN", "starting_structure": "a calculated one from the Alexandria database"}, "ground_state": {"method": "r²SCAN", "program": "dft", "energy_above_hull_meV_per_atom": 14, "magnetic_order": "none"}, "notes_on_the_results": {"notes": ["By Löwdin's projections, Ag1's d orbitals hold 9.93 electrons, and dxy + dx²−y² − (dxz + dyz)/2 − dz² is 0.00, with z along the axis of Vzz; Ag2's d orbitals hold 9.94 electrons, and dxy + dx²−y² − (dxz + dyz)/2 − dz² is +0.01, with z along the axis of Vzz. These counts move charge from anions to cations, so they compare only between sites with like neighbours, and to about 0.03 electron. A positive imbalance makes Vzz more positive, but uneven p orbitals, which aren't counted, often outweigh it.", "At F1 and F2, a coarser mesh of k-points may change the gradient by up to a quarter, or by 0.04 × 10²¹ V/m² where it is small.", "Where the asymmetry is near 1, Vzz's sign and axis say little.", "The remaining notes are on the crystal's structure and ground state.", "The crystal lies 14 meV per atom above another structure of this formula, one from our own calculations in space group P6_3/mmc."]}, "run_times": {"this_property": ["r²SCAN single point with electric field gradients, 2 runs (12 atoms): 5 s (546 k-points) and 8 s (1,008 k-points) on 16 vCPUs (AMD EPYC).", "r²SCAN single point (12 atoms, 546 k-points): 9 s on 16 vCPUs (AMD EPYC).", "Together these used 5.9 vCPU-minutes."]}}